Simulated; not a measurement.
{"formula": "Sr2Co2O5", "space_group": "Ima2", "property": "relaxed structure and ground state", "method": {"name": "PBE+U (U = 3.32 eV on Co)", "program": "dft", "in_general": "The crystal is relaxed with density functional theory in a plane-wave PAW code, using PBE+U, with spin. That is PBE, a GGA functional, with Dudarev's U of 2.4 eV on V, 2.8 eV on Cr, 3.9 eV on Mn, 3.5 eV on Fe, 3.32 eV on Co, 6.2 eV on Ni, 4.38 eV on Mo and 6.2 eV on W. DFT starts from a learned potential's guess (PET-MAD or PET-OMat) where that lies near the starting structure, and from the starting structure too where the guess goes far. A few collinear magnetic orders are tried wherever a moment survives, and the relaxation keeps the starting symmetry unless such an order, or an order of the orbitals, lowers it. All this is at 0 K, for perfectly ordered crystals, without zero-point energy, spin–orbit coupling or long-range dispersion forces. Each U acts on the metal's d orbitals, made orthogonal to its neighbours' orbitals. The values are those that Wang et al. use (2021, Sci. Rep. 11, 15496), but we refitted V's, Cr's and Fe's to measured enthalpies, since theirs act on other orbitals and are too strong on these. With a U the d electrons can settle in several states. So where a magnetic ion's electrons have a choice of orbitals, or a magnet has little or no gap, the DFT code searches for the lowest state within the cell. Where its orbitals have less symmetry than the crystal, the atoms are free to follow.", "caveats": ["The reference energies of O₂, F₂, Cl₂ and each metal with a U, and most values of U, were fitted to measured formation enthalpies, which may have included this crystal's."]}, "caution": "Some of these results are doubtful; see the notes after them.", "values": {"volume_Å3_per_atom": 13.56, "density_g_per_cm3": 5.08, "formation_energy_eV_per_atom": -2.05, "band_gap_eV": 0.0, "magnetic_order": "ferrimagnetic", "net_spin_moment_μB_per_formula_unit": 1.44, "largest_atomic_spin_moment_μB": 2.54}, "structure": {"cell": {"a": 16.115, "b": 5.567, "c": 5.441}, "sites": [["Sr", "8c", 0.1094, 0.0111, 0], ["Co", "4a", 0, 0, 0.4979], ["Co", "4b", 0.25, 0.5624, 0.0344], ["O", "4b", 0.25, 0.6227, 0.3874], ["O", "8c", 0.0059, 0.7484, 0.2495], ["O", "8c", 0.1444, 0.0374, 0.4859]], "relaxed_in": "PBE+U (U = 3.32 eV on Co)", "starting_structure": "a measured one from the Crystallography Open Database", "before_relaxation": {"space_group": "Ima2", "cell": {"a": 15.778, "b": 5.574, "c": 5.47}, "sites": [["Sr", "8c", 0.1116, 0.0102, 0], ["Co", "4a", 0, 0, 0.496], ["Co", "4b", 0.25, 0.563, 0.02], ["O", "4b", 0.25, 0.6284, 0.372], ["O", "8c", 0.0055, 0.7456, 0.249], ["O", "8c", 0.1425, 0.0376, 0.504]]}}, "measured": ["Measured at an unlisted temperature: a = 15.778 Å, b = 5.574 Å and c = 5.470 Å (Solid State Sciences 10, 1924, 2008; COD 1528661). The relaxed volume is 1.5% larger. In the measured cell, the relaxed fractional coordinates put every atom within 0.11 Å of its measured place."], "notes_on_the_results": {"notes": ["Relaxed Sr₂Co₂O₅: space group Ima2, 18 atoms in the primitive cell, 13.56 Å³ per atom, 5.08 g/cm³", "Neighbours: Sr has 9 O at 2.46 to 3.11 Å. Co1 has 6 O (4 at 1.95 and 2 at 2.34 Å) [CoO₆ octahedron, uneven bonds]. Co2 has 4 O (2 at 1.81, 1 at 1.93 and 1 at 1.95 Å) [CoO₄, with angles of 101, 103, 105 and 140°]. O1 has 2 Co at 1.93 and 1.95 Å (124° apart) and 2 Sr at 2.46 Å. O2 has 2 Co at 1.95 Å (174° apart) and 4 Sr (1 at 2.59, 1 at 2.60 and 2 at 2.66 Å). O3 has 2 Co at 1.81 and 2.34 Å (155° apart) and 4 Sr at 2.58 to 3.11 Å. The shortest Sr–Co distance is 3.23 Å, Co–Co 3.43 Å and Sr–Sr 3.53 Å.", "Formation energy: −2.050 eV per atom, from fcc Sr (space group Fm-3m), Co's fitted energy and O₂'s fitted energy.", "Magnetism: ferrimagnetic, with a net moment of 1.44 μB per formula unit (μ₀M = 0.138 T). Spins are parallel out to 3.89 Å, and opposed in all of the Co1–Co2 pairs at 4.05 Å and in none of the Co2–Co2 pairs at 4.42 Å. The pairs that O bridges at over 140° are Co–O–Co at 3.89 Å (174°), all parallel; and Co–O–Co at 4.05 Å (155°), all opposed. The moments within atomic spheres, whose radii are about 0.4 of each atom's shortest bond and so grow with it, are Co1 −2.05, Co2 2.54, O1 0.24, O2 0.03, O3 0.19 μB.", "This is the lowest state found from 11 collinear starts. On the structure relaxed from parallel spins, rougher runs with fewer k-points give the states these energies in meV per Co, by the share of pairs that are opposed: this order (none of Co2–Co2 at 3.42 Å, none of Co1–Co1 at 3.89 Å and all of Co1–Co2 at 4.07 Å), −34; all of Co2–Co2 at 3.42 Å, none of Co1–Co1 at 3.89 Å and half of Co1–Co2 at 4.07 Å, −24; none of Co2–Co2 at 3.42 Å, none of Co1–Co1 at 3.89 Å and half of Co1–Co2 at 4.07 Å, −17.8; parallel, 0; all of Co2–Co2 at 3.42 Å, all of Co1–Co1 at 3.89 Å and all of Co1–Co2 at 4.07 Å, +51. With each relaxed and with the full k-points, this state lies 34 meV per Co below parallel spins. The list leaves out further states, from −13.7 up.", "Occupations of the d shells' natural orbitals, out of 1 for each spin, with U = 3.32 eV on Co: Co1, majority 1.00 × 3, 0.97, 0.75 and minority 0.99 × 2, 0.26, 0.15, 0.14; Co2, majority 1.00 × 2, 0.99 × 2, 0.93 and minority 0.98, 0.40, 0.32, 0.25, 0.23.", "These electrons may settle in several states, and this is the lowest that a search found in this cell.", "Band gap (PBE+U): none, so it is a metal. The density of states at the Fermi level, averaged over about 0.1 eV, is 0.34 per eV per atom. Its spin polarisation is 64%, in favour of the majority spin. It isn't a half-metal: the majority spin has a gap of 1.62 eV, but the Fermi level lies 0.11 eV below it."]}, "run_times": {"this_calculation": ["PBE+U single point, 10 runs: from 15 s (18 atoms, 24 k-points, spin-polarised, light settings) to 86 s (36 atoms, 36 k-points, spin-polarised, light settings) on 4 vCPUs (Intel Xeon), summing to 6.0 min.", "PBE+U single point, 5 runs (spin-polarised): from 17 s (36 atoms, 36 k-points, light settings) to 64 s (18 atoms, 392 k-points) on 16 vCPUs, summing to 2.5 min.", "PBE+U search for the lowest filling of the orbitals, 2 runs (18 atoms, 9 k-points, spin-polarised, light settings): 16 s to 3.7 min each on 4 vCPUs (Intel Xeon).", "PBE+U relaxation, 3 runs (18 atoms, 147 k-points, spin-polarised): from 39 s (6 steps) to 2.4 min (10 steps) on 16 vCPUs (Intel Xeon), summing to 3.8 min.", "PBE+U single point, 2 runs (18 atoms, 72 k-points, spin-polarised, light settings): 21 s to 2.1 min each on 16 vCPUs.", "PBE+U single point, 2 runs (spin-polarised, light settings): 89 s (18 atoms, 72 k-points) and 2.0 min (36 atoms, 36 k-points) on 4 vCPUs (Intel Xeon).", "PBE+U single point with band energies, 2 runs (18 atoms, 392 k-points, spin-polarised): 41 s (bands at 169 k-points) and 52 s (bands at 20 k-points) on 16 vCPUs.", "Together these used 3.6 vCPU-hours."]}}